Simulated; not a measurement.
{"formula": "Sn(SeO3)2", "space_group": "P2_1/c", "property": "elastic stiffness", "method": {"name": "r²SCAN, from the stresses under small strains with the atoms relaxed, at 0 K", "program": "dft", "known_error": "In our tests of r²SCAN on semiconductors and insulators without moments, the bulk modulus was typically 6% from the measured one (167 crystals), and the shear modulus 4%, mostly too high (57)."}, "notes": ["The values leave out spin–orbit coupling.", "The remaining notes are on the crystal's structure and ground state.", "The gap in r²SCAN is typically 20 to 30% too narrow, by our tests."], "caution": "Some of these results are doubtful; see the notes after them.", "values": {"bulk_modulus_GPa": null, "shear_modulus_GPa": null, "young_modulus_GPa": null, "poisson_ratio": null, "elastically_stable": null, "elastic_constants_GPa": null, "density_g_per_cm3": 4.57}, "measured": ["Measured: density 4.68 g/cm³ (β, monoclinic, single crystal, calculated from X-ray cell)."], "structure": {"cell": {"a": 4.811, "b": 8.594, "c": 7.036, "beta": 111.43}, "sites": [["Sn", "2a", 0, 0, 0], ["Se", "4e", 0.3616, 0.1509, 0.6883], ["O", "4e", 0.0827, 0.0646, 0.7433], ["O", "4e", 0.2782, 0.1567, 0.1984], ["O", "4e", 0.3493, 0.6538, 0.5794]], "relaxed_in": "r²SCAN", "starting_structure": "a calculated one from the Materials Project"}, "ground_state": {"method": "r²SCAN", "program": "dft", "energy_above_hull_meV_per_atom": 0, "magnetic_order": "none"}, "notes_on_the_results": {"notes": ["A strain of about 1% moves atoms by up to 0.19 Å, too far for the stresses to be taken as linear in it, so there are no reliable elastic constants. The crystal is very soft along that motion, or unstable. Atoms of the site O1, counting that element's sites in the structure's order, move furthest, one of them roughly along [1−10], under the strain ε₅ = −1.5%, ε₆ = +1.5% (x along a and y in the plane of a and b).", "A linear fit to the stresses all the same gives, in GPa, C₁₁ = 95.5, C₁₂ = 48.5, C₁₃ = 26.7, C₂₂ = 117, C₂₃ = 49.9, C₃₃ = 57.1, C₄₄ = 42.6, C₅₅ = 21.8, C₆₆ = 10.7, C₁₅ = 21.8, C₂₅ = 29.0, C₃₅ = 10.2, C₄₆ = 27.5 (atoms relaxed under strains of about 1%, x along a and y in the plane of a and b). By those the crystal would be mechanically unstable. These numbers may be far off, and don't count as results."]}, "run_times": {"this_property": ["r²SCAN relaxation in a fixed cell for the elastic constants, 8 runs (18 atoms, 72 k-points): from 13 s (5 steps) to 39 s (7 steps) on 16 vCPUs (AMD EPYC), summing to 2.9 min."]}}